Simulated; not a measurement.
{"formula": "Ca3Cr2Si3O12", "space_group": "Ia-3d", "property": "relaxed structure and ground state", "method": {"name": "PBE+D3", "program": "dft", "in_general": "The crystal is relaxed with density functional theory in a plane-wave PAW code, using PBE+D3, with spin. That is PBE, a GGA functional, with the D3(BJ) correction for dispersion forces. DFT starts from a learned potential's guess (PET-MAD or PET-OMat) where that lies near the starting structure, and from the starting structure too where the guess goes far. A few collinear magnetic orders are tried wherever a moment survives, and the relaxation keeps the starting symmetry unless such an order lowers it. All this is at 0 K, for perfectly ordered crystals, without zero-point energy, spin–orbit coupling or a Hubbard U."}, "structure": {"cell": {"a": 12.023}, "sites": [["Ca", "24c", 0.125, 0, 0.25], ["Cr", "16a", 0, 0, 0], ["Si", "24d", 0.375, 0, 0.25], ["O", "96h", 0.0388, 0.0483, 0.6542]], "relaxed_in": "PBE+D3", "starting_structure": "a measured one from the Crystallography Open Database", "before_relaxation": {"space_group": "Ia-3d", "cell": {"a": 11.997}, "sites": [["Ca", "24c", 0.125, 0, 0.25], ["Cr", "16a", 0, 0, 0], ["Si", "24d", 0.375, 0, 0.25], ["O", "96h", 0.0392, 0.0477, 0.6543]]}}, "values": {"volume_Å3_per_atom": 10.86, "density_g_per_cm3": 3.83, "formation_energy_eV_per_atom": -2.835, "band_gap_eV": 2.33, "least_direct_gap_eV": 2.34, "magnetic_order": "antiferromagnetic", "net_spin_moment_μB_per_formula_unit": 0.0, "largest_atomic_spin_moment_μB": 2.39}, "measured": ["Measured at an unlisted temperature: a = 11.997 Å (Andrut and Wildner, Physics and Chemistry of Minerals, 2002; COD 9007149). The relaxed volume is 0.7% larger. In the measured cell, the relaxed fractional coordinates put every atom within 0.01 Å of its measured place."], "notes_on_the_results": {"notes": ["Relaxed Ca₃Cr₂Si₃O₁₂: space group Ia-3d, 80 atoms in the primitive cell, 10.86 Å³ per atom, 3.83 g/cm³", "Neighbours: Ca has 8 O (4 at 2.35 and 4 at 2.49 Å). Cr has 6 O at 2.00 Å [CrO₆ octahedron]. Si has 4 O at 1.65 Å [SiO₄ tetrahedron, angles 102 to 113°]. O has 1 Si at 1.65 Å, 1 Cr at 2.00 Å (Si–O–Cr 134°) and 2 Ca at 2.35 and 2.49 Å. The shortest Ca–Si distance is 3.01 Å, Ca–Cr 3.36 Å, Cr–Si 3.36 Å, Ca–Ca 3.68 Å and Si–Si 3.68 Å.", "Formation energy: −2.835 eV per atom, from fcc Ca (space group Fm-3m), antiferromagnetic bcc Cr (space group Im-3m), Si (space group Fd-3m) and O₂ molecules.", "Magnetism: antiferromagnetic, with no net moment. Spins are opposed in all of the Cr–Cr pairs at 5.21 Å and in none at 6.01 Å. The spins form alternating (100) layers, 3.0 Å apart. The moments within atomic spheres, whose radii are about 0.4 of each atom's shortest bond and so grow with it, are Cr ±2.39 μB.", "This is the lowest state found from 16 collinear starts. On the structure relaxed from parallel spins, rougher runs with fewer k-points give the states these energies in meV per Cr, by the share of Cr–Cr pairs that are opposed: this order (all at 5.21 Å and none at 6.01 Å), −3.4; 3/4 at 5.21 Å and 1/4 at 6.01 Å, −1.8; half at 5.21 Å and 1/3 at 6.01 Å, −0.8; 5/8 at 5.21 Å and half at 6.01 Å, −0.7; parallel, 0. With the full k-points, and relaxed only where that promised a gain, this state lies 3.4 meV per Cr below parallel spins. Relaxing this order promised next to no gain, so its structure is the one to which the parallel start relaxed. The list leaves out further states, from −0.1 up.", "Band gap (PBE+D3): 2.33 eV, indirect, from H to a point near k = (0.36, 0, 0). The least direct gap is 2.34 eV, at a point near k = (0.67, 0, 0). Here k is in the reciprocal axes of the conventional cell."]}, "run_times": {"this_calculation": ["The learned potential PET-OMat, first guess at the structure, which DFT may not use (80 atoms): 15 s on 4 vCPUs (Intel Xeon).", "PBE+D3 single point, 16 runs (spin-polarised): from 9 s to 40 s (both of those: 80 atoms, 2×2×2 k-mesh, light settings) on 16 vCPUs (AMD EPYC), summing to 5.3 min.", "PBE+D3 single point, 4 runs (80 atoms, 2×2×2 k-mesh, light settings): from 23 s to 41 s (spin-polarised) on 4 vCPUs (AMD EPYC), summing to 2.1 min.", "PBE+D3 relaxation (80 atoms, 3×3×3 k-mesh, spin-polarised, 4 steps): 20 s on 16 vCPUs (AMD EPYC).", "PBE+D3 single point with band energies, 2 runs (80 atoms, 4×4×4 k-mesh, spin-polarised): 37 s (bands at 8 k-points) and 39 s (bands at 12 k-points) on 16 vCPUs (AMD EPYC).", "s-dftd3, D3 dispersion energies at several volumes (80 atoms): 1 s on 4 vCPUs (Intel Xeon).", "Together these used 2.0 vCPU-hours."]}}